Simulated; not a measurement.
{"material": "amorphous Ta₀.₈La₀.₂O₂.₃ on 4H-SiC", "family": "amorphous insulators on GaN and silicon carbide", "design": {"channel": "4H-SiC", "host": "Ta", "guest": "La", "share": 0.2, "nitrogen": 0}, "what": "one periodic stack of amorphous Ta₀.₈La₀.₂O₂.₃ and 4H-SiC(0001), with two interfaces", "formula": "La6Ta24C120H24O81Si120", "method": "Quenched from the melt with the learned potential PET-MAD, and partly relaxed in r²SCAN with the channel's inner planes held. The barriers use this stack's line-up, HSE06 edges for the channel, and dielectric-dependent PBE0 edges for the vibrating glass. The channel is two mirrored halves, whose backs are capped with hydrogen and face each other across a gap.", "check_against_measurements": {"summary": "Barriers for holes were compared with 18 photoemission values from three groups, mostly of simple oxides on GaN. A change of insulator within one group's values was 0.63 eV off, against 1.03 eV for predicting no change, but among the metal oxides alone it was hardly better than predicting no change. Barriers for electrons failed the same check (1.6 eV off, no better than no change), and oxynitrides, the interface's own dipole and the other properties are unchecked.", "properties": {"barrier for holes": {"bar": "missed, with an error in a change of 0.63 eV, where 0.5 was allowed and predicting no change gives 1.03", "least_change_taken_as_resolved": "0.65 eV"}}, "failed": {"barrier for electrons": "an error in a change of 1.63 eV, against a bar of 0.50 and 1.60 for predicting no change"}}, "known_limit": "Against 12 measured cases on GaN and SiC, ten of this method's conduction edges were within about 0.8 eV, as often high as low. MgO's was about 3 eV too low, and that of an oxide of Al and Ti 1.5 eV too high. So a change in the barrier for electrons between insulators was no better than predicting none.", "caveats": ["By our own rule, a cell is partly crystallised if its cations' strongest Bragg peak is over half a perfect crystal's. Glassy ones have 0.15 to 0.4 of it, and some lie between.", "The hybrid's gaps of these glasses can miss those of real films by about 2 eV either way. Silica's is 9.9 eV against a measured 8.9 (Afanas'ev and Stesmans, 2000), and MgO's barriers on GaN are 2.3 eV for holes and 0.1 for electrons, against a measured 1.2 and 2.8 (Supardan and colleagues, 2019)."], "quench_ps": 13.8, "partly_crystallised": false, "strongest_bragg_peak_of_the_cations": 0.208, "barriers_ev": {"electrons": 0.873, "holes": 1.679}, "r2scan_gap_at_one_k_point_ev": 2.166, "largest_force_left_ev_angstrom": 0.083, "structure_from_learned_potential": {"lattice_angstrom": [[9.228, 5.328, 0.0], [-9.228, 5.328, 0.0], [0.0, 0.0, 46.196]], "sites_fractional": [["Si", 0.9971, 0.4997, 0.5931], ["Si", 0.1651, 0.8356, 0.5933], ["Si", 0.9965, 0.9974, 0.5929], ["Si", 0.1683, 0.3354, 0.5921], ["Si", 0.3343, 0.6672, 0.5924], ["Si", 0.3343, 0.1657, 0.5932], ["Si", 0.4968, 0.5003, 0.5939], ["Si", 0.6643, 0.836, 0.5924], ["Si", 0.4969, 0.9994, 0.5926], ["Si", 0.6693, 0.3353, 0.5937], ["Si", 0.8339, 0.6667, 0.5923], ["Si", 0.8339, 0.1657, 0.5931], ["C", 0.1662, 0.6678, 0.5806], ["C", 0.332, 0.9994, 0.5791], ["C", 0.1657, 0.1651, 0.5804], ["C", 0.3332, 0.5017, 0.5785], ["C", 0.4983, 0.8343, 0.5789], ["C", 0.5006, 0.3341, 0.5805], ["C", 0.6658, 0.6678, 0.5805], ["C", 0.8328, 0.9997, 0.5791], ["C", 0.6661, 0.1662, 0.5804], ["C", 0.8323, 0.5004, 0.5788], ["C", 0.9995, 0.8339, 0.5791], ["C", 0.9993, 0.3334, 0.5797], ["Si", 0.1665, 0.6669, 0.5391], ["Si", 0.333, 0.9997, 0.5385], ["Si", 0.1664, 0.1661, 0.5389], ["Si", 0.3334, 0.5005, 0.5383], ["Si", 0.4996, 0.8334, 0.5384], ["Si", 0.5002, 0.3336, 0.5392], ["Si", 0.6663, 0.6667, 0.5391], ["Si", 0.8333, 0.9999, 0.5385], ["Si", 0.6665, 0.1666, 0.539], ["Si", 0.8329, 0.4999, 0.5385], ["Si", 0.0, 0.8335, 0.5385], ["Si", 0.9997, 0.3334, 0.5388], ["C", 0.1667, 0.5, 0.5252], ["C", 0.3333, 0.8333, 0.5252], ["C", 0.1667, 1.0, 0.5252], ["C", 0.3333, 0.3333, 0.5252], ["C", 0.5, 0.6667, 0.5252], ["C", 0.5, 0.1667, 0.5252], ["C", 0.6667, 0.5, 0.5252], ["C", 0.8333, 0.8333, 0.5252], ["C", 0.6667, 1.0, 0.5252], ["C", 0.8333, 0.3333, 0.5252], ["C", 0.0, 0.6667, 0.5252], ["C", 0.0, 0.1667, 0.5252], ["Si", 0.1667, 0.5, 0.4842], ["Si", 0.3333, 0.8333, 0.4842], ["Si", 0.1667, 1.0, 0.4842], ["Si", 0.3333, 0.3333, 0.4842], ["Si", 0.5, 0.6667, 0.4842], ["Si", 0.5, 0.1667, 0.4842], ["Si", 0.6667, 0.5, 0.4842], ["Si", 0.8333, 0.8333, 0.4842], ["Si", 0.6667, 1.0, 0.4842], ["Si", 0.8333, 0.3333, 0.4842], ["Si", 0.0, 0.6667, 0.4842], ["Si", 0.0, 0.1667, 0.4842], ["C", 0.1667, 0.6667, 0.4706], ["C", 0.3333, 0.0, 0.4706], ["C", 0.1667, 0.1667, 0.4706], ["C", 0.3333, 0.5, 0.4706], ["C", 0.5, 0.8333, 0.4706], ["C", 0.5, 0.3333, 0.4706], ["C", 0.6667, 0.6667, 0.4706], ["C", 0.8333, 0.0, 0.4706], ["C", 0.6667, 0.1667, 0.4706], ["C", 0.8333, 0.5, 0.4706], ["C", 0.0, 0.8333, 0.4706], ["C", 0.0, 0.3333, 0.4706], ["Si", 0.1667, 0.6667, 0.4297], ["Si", 0.3333, 0.0, 0.4297], ["Si", 0.1667, 0.1667, 0.4297], ["Si", 0.3333, 0.5, 0.4297], ["Si", 0.5, 0.8333, 0.4297], ["Si", 0.5, 0.3333, 0.4297], ["Si", 0.6667, 0.6667, 0.4297], ["Si", 0.8333, 0.0, 0.4297], ["Si", 0.6667, 0.1667, 0.4297], ["Si", 0.8333, 0.5, 0.4297], ["Si", 0.0, 0.8333, 0.4297], ["Si", 0.0, 0.3333, 0.4297], ["C", 1.0, 0.5, 0.4162], ["C", 0.1667, 0.8333, 0.4162], ["C", 0.0, 0.0, 0.4162], ["C", 0.1667, 0.3333, 0.4162], ["C", 0.3333, 0.6667, 0.4162], ["C", 0.3333, 0.1667, 0.4162], ["C", 0.5, 0.5, 0.4162], ["C", 0.6667, 0.8333, 0.4162], ["C", 0.5, 1.0, 0.4162], ["C", 0.6667, 0.3333, 0.4162], ["C", 0.8333, 0.6667, 0.4162], ["C", 0.8333, 0.1667, 0.4162], ["Si", 1.0, 0.5, 0.3752], ["Si", 0.1667, 0.8333, 0.3752], ["Si", 0.0, 0.0, 0.3752], ["Si", 0.1667, 0.3333, 0.3752], ["Si", 0.3333, 0.6667, 0.3752], ["Si", 0.3333, 0.1667, 0.3752], ["Si", 0.5, 0.5, 0.3752], ["Si", 0.6667, 0.8333, 0.3752], ["Si", 0.5, 1.0, 0.3752], ["Si", 0.6667, 0.3333, 0.3752], ["Si", 0.8333, 0.6667, 0.3752], ["Si", 0.8333, 0.1667, 0.3752], ["C", 0.1667, 0.6667, 0.3615], ["C", 0.3333, 0.0, 0.3615], ["C", 0.1667, 0.1667, 0.3615], ["C", 0.3333, 0.5, 0.3615], ["C", 0.5, 0.8333, 0.3615], ["C", 0.5, 0.3333, 0.3615], ["C", 0.6667, 0.6667, 0.3615], ["C", 0.8333, 0.0, 0.3615], ["C", 0.6667, 0.1667, 0.3615], ["C", 0.8333, 0.5, 0.3615], ["C", 0.0, 0.8333, 0.3615], ["C", 0.0, 0.3333, 0.3615], ["H", 0.1667, 0.6667, 0.3384], ["H", 0.3333, 0.0, 0.3384], ["H", 0.1667, 0.1667, 0.3384], ["H", 0.3333, 0.5, 0.3384], ["H", 0.5, 0.8333, 0.3384], ["H", 0.5, 0.3333, 0.3384], ["H", 0.6667, 0.6667, 0.3384], ["H", 0.8333, 0.0, 0.3384], ["H", 0.6667, 0.1667, 0.3384], ["H", 0.8333, 0.5, 0.3384], ["H", 0.0, 0.8333, 0.3384], ["H", 0.0, 0.3333, 0.3384], ["Si", 0.0019, 0.504, 0.9995], ["Si", 0.1709, 0.842, 0.9992], ["Si", 0.9998, 0.0052, 0.0009], ["Si", 0.1679, 0.3416, 0.999], ["Si", 0.3361, 0.6749, 0.0009], ["Si", 0.3343, 0.1738, 0.9981], ["Si", 0.5044, 0.5125, 0.9991], ["Si", 0.669, 0.839, 0.0012], ["Si", 0.5004, 0.0054, 0.0008], ["Si", 0.6686, 0.3368, 0.9998], ["Si", 0.8375, 0.6733, 0.9981], ["Si", 0.8335, 0.1706, 0.0004], ["C", 0.1674, 0.6719, 0.0131], ["C", 0.335, 0.0073, 0.0135], ["C", 0.1678, 0.1738, 0.0127], ["C", 0.3346, 0.5059, 0.0132], ["C", 0.5018, 0.8386, 0.0141], ["C", 0.5024, 0.3412, 0.0119], ["C", 0.6713, 0.673, 0.0135], ["C", 0.8337, 0.0052, 0.0143], ["C", 0.6677, 0.1704, 0.0138], ["C", 0.8355, 0.5046, 0.0125], ["C", 0.0031, 0.8388, 0.013], ["C", 0.0006, 0.3373, 0.0132], ["Si", 0.1665, 0.6675, 0.0543], ["Si", 0.3333, 0.0014, 0.0543], ["Si", 0.1671, 0.1682, 0.054], ["Si", 0.3335, 0.5007, 0.0543], ["Si", 0.5001, 0.834, 0.0549], ["Si", 0.5004, 0.3348, 0.0537], ["Si", 0.6677, 0.6674, 0.0544], ["Si", 0.8333, 0.0009, 0.0549], ["Si", 0.6668, 0.1672, 0.0547], ["Si", 0.8338, 0.501, 0.054], ["Si", 0.0006, 0.834, 0.0541], ["Si", 0.0002, 0.3339, 0.0544], ["C", 0.1667, 0.5, 0.068], ["C", 0.3333, 0.8333, 0.068], ["C", 0.1667, 1.0, 0.068], ["C", 0.3333, 0.3333, 0.068], ["C", 0.5, 0.6667, 0.068], ["C", 0.5, 0.1667, 0.068], ["C", 0.6667, 0.5, 0.068], ["C", 0.8333, 0.8333, 0.068], ["C", 0.6667, 1.0, 0.068], ["C", 0.8333, 0.3333, 0.068], ["C", 0.0, 0.6667, 0.068], ["C", 0.0, 0.1667, 0.068], ["Si", 0.1667, 0.5, 0.109], ["Si", 0.3333, 0.8333, 0.109], ["Si", 0.1667, 1.0, 0.109], ["Si", 0.3333, 0.3333, 0.109], ["Si", 0.5, 0.6667, 0.109], ["Si", 0.5, 0.1667, 0.109], ["Si", 0.6667, 0.5, 0.109], ["Si", 0.8333, 0.8333, 0.109], ["Si", 0.6667, 1.0, 0.109], ["Si", 0.8333, 0.3333, 0.109], ["Si", 0.0, 0.6667, 0.109], ["Si", 0.0, 0.1667, 0.109], ["C", 0.1667, 0.6667, 0.1227], ["C", 0.3333, 0.0, 0.1227], ["C", 0.1667, 0.1667, 0.1227], ["C", 0.3333, 0.5, 0.1227], ["C", 0.5, 0.8333, 0.1227], ["C", 0.5, 0.3333, 0.1227], ["C", 0.6667, 0.6667, 0.1227], ["C", 0.8333, 0.0, 0.1227], ["C", 0.6667, 0.1667, 0.1227], ["C", 0.8333, 0.5, 0.1227], ["C", 0.0, 0.8333, 0.1227], ["C", 0.0, 0.3333, 0.1227], ["Si", 0.1667, 0.6667, 0.1635], ["Si", 0.3333, 0.0, 0.1635], ["Si", 0.1667, 0.1667, 0.1635], ["Si", 0.3333, 0.5, 0.1635], ["Si", 0.5, 0.8333, 0.1635], ["Si", 0.5, 0.3333, 0.1635], ["Si", 0.6667, 0.6667, 0.1635], ["Si", 0.8333, 0.0, 0.1635], ["Si", 0.6667, 0.1667, 0.1635], ["Si", 0.8333, 0.5, 0.1635], ["Si", 0.0, 0.8333, 0.1635], ["Si", 0.0, 0.3333, 0.1635], ["C", 1.0, 0.5, 0.177], ["C", 0.1667, 0.8333, 0.177], ["C", 0.0, 0.0, 0.177], ["C", 0.1667, 0.3333, 0.177], ["C", 0.3333, 0.6667, 0.177], ["C", 0.3333, 0.1667, 0.177], ["C", 0.5, 0.5, 0.177], ["C", 0.6667, 0.8333, 0.177], ["C", 0.5, 1.0, 0.177], ["C", 0.6667, 0.3333, 0.177], ["C", 0.8333, 0.6667, 0.177], ["C", 0.8333, 0.1667, 0.177], ["Si", 1.0, 0.5, 0.218], ["Si", 0.1667, 0.8333, 0.218], ["Si", 0.0, 0.0, 0.218], ["Si", 0.1667, 0.3333, 0.218], ["Si", 0.3333, 0.6667, 0.218], ["Si", 0.3333, 0.1667, 0.218], ["Si", 0.5, 0.5, 0.218], ["Si", 0.6667, 0.8333, 0.218], ["Si", 0.5, 1.0, 0.218], ["Si", 0.6667, 0.3333, 0.218], ["Si", 0.8333, 0.6667, 0.218], ["Si", 0.8333, 0.1667, 0.218], ["C", 0.1667, 0.6667, 0.2317], ["C", 0.3333, 0.0, 0.2317], ["C", 0.1667, 0.1667, 0.2317], ["C", 0.3333, 0.5, 0.2317], ["C", 0.5, 0.8333, 0.2317], ["C", 0.5, 0.3333, 0.2317], ["C", 0.6667, 0.6667, 0.2317], ["C", 0.8333, 0.0, 0.2317], ["C", 0.6667, 0.1667, 0.2317], ["C", 0.8333, 0.5, 0.2317], ["C", 0.0, 0.8333, 0.2317], ["C", 0.0, 0.3333, 0.2317], ["H", 0.1667, 0.6667, 0.2548], ["H", 0.3333, 0.0, 0.2548], ["H", 0.1667, 0.1667, 0.2548], ["H", 0.3333, 0.5, 0.2548], ["H", 0.5, 0.8333, 0.2548], ["H", 0.5, 0.3333, 0.2548], ["H", 0.6667, 0.6667, 0.2548], ["H", 0.8333, 0.0, 0.2548], ["H", 0.6667, 0.1667, 0.2548], ["H", 0.8333, 0.5, 0.2548], ["H", 0.0, 0.8333, 0.2548], ["H", 0.0, 0.3333, 0.2548], ["O", 0.1697, 0.3631, 0.9629], ["O", 0.4072, 0.0883, 0.79], ["O", 0.6895, 0.3426, 0.6288], ["O", 0.6823, 0.4536, 0.6806], ["Ta", 0.351, 0.8827, 0.9368], ["O", 0.4778, 0.5006, 0.6284], ["O", 0.9386, 0.4903, 0.7316], ["O", 0.7199, 0.4609, 0.7682], ["Ta", 0.8751, 0.036, 0.9355], ["Ta", 0.3405, 0.7029, 0.7515], ["Ta", 0.6151, 0.5197, 0.8771], ["O", 0.8456, 0.1733, 0.9127], ["O", 0.3959, 0.5587, 0.7678], ["La", 0.3887, 0.601, 0.8176], ["Ta", 0.8369, 0.4549, 0.658], ["O", 0.0296, 0.0683, 0.912], ["O", 0.1758, 0.8248, 0.8219], ["O", 0.3738, 0.881, 0.6756], ["O", 0.737, 0.8829, 0.914], ["O", 0.1488, 0.4435, 0.8277], ["O", 0.9687, 0.6492, 0.675], ["O", 0.6697, 0.845, 0.9654], ["O", 0.0805, 0.8887, 0.7715], ["O", 0.1331, 0.5751, 0.7742], ["Ta", 0.9843, 0.8103, 0.6573], ["O", 0.8651, 0.0079, 0.8555], ["O", 0.4951, 0.3511, 0.9033], ["O", 0.4817, 0.8314, 0.9179], ["O", 0.9817, 0.496, 0.6279], ["O", 0.5764, 0.3482, 0.8542], ["O", 0.6787, 0.3236, 0.9646], ["O", 0.2944, 0.8538, 0.7462], ["Ta", 0.4573, 0.1721, 0.8805], ["O", 0.827, 0.8575, 0.7349], ["O", 0.4874, 0.4165, 0.8017], ["O", 0.8367, 0.8385, 0.6753], ["O", 0.9778, 0.9804, 0.6291], ["O", 0.5086, 0.5466, 0.9642], ["O", 0.0124, 0.4979, 0.9635], ["Ta", 0.5639, 0.5028, 0.7671], ["O", 0.4491, 0.1771, 0.6849], ["O", 0.9903, 0.1591, 0.6804], ["Ta", 0.8609, 0.0339, 0.6574], ["Ta", 0.0455, 0.4211, 0.7108], ["O", 0.1206, 0.1278, 0.8216], ["O", 0.3535, 0.5459, 0.9204], ["O", 0.2765, 0.1485, 0.8734], ["O", 0.1541, 0.965, 0.6758], ["O", 0.8751, 0.3428, 0.6816], ["O", 0.3502, 0.6722, 0.6286], ["O", 0.1088, 0.2694, 0.871], ["O", 0.861, 0.3092, 0.786], ["O", 0.6177, 0.1841, 0.9071], ["O", 0.5313, 0.7992, 0.7319], ["Ta", 0.1752, 0.5296, 0.937], ["O", 0.6888, 0.6988, 0.7788], ["O", 0.8405, 0.4649, 0.9147], ["O", 0.2264, 0.5912, 0.7208], ["Ta", 0.2651, 0.9027, 0.785], ["O", 0.8512, 0.6723, 0.6277], ["La", 0.6188, 0.2692, 0.8111], ["Ta", 0.6737, 0.7827, 0.7112], ["O", 0.8321, 0.1692, 0.9642], ["O", 0.0459, 0.8782, 0.8697], ["O", 0.4762, 0.6703, 0.6753], ["O", 0.347, 0.0073, 0.9098], ["O", 0.6478, 0.6265, 0.9133], ["O", 0.9119, 0.5752, 0.8101], ["Ta", 0.5485, 0.6988, 0.9351], ["O", 0.6745, 0.9472, 0.6804], ["O", 0.0509, 0.5924, 0.8622], ["O", 0.3556, 0.3757, 0.6825], ["O", 0.6548, 0.8549, 0.6277], ["O", 0.8413, 0.1529, 0.6284], ["Ta", 0.9302, 0.4964, 0.7742], ["O", 0.3411, 0.6881, 0.9648], ["O", 0.3791, 0.7925, 0.7919], ["O", 0.3391, 0.1491, 0.6283], ["La", 0.6865, 0.0245, 0.875], ["O", 0.4639, 0.331, 0.7397], ["Ta", 0.3359, 0.0269, 0.6594], ["O", 0.07, 0.4251, 0.9059], ["Ta", 0.8896, 0.8599, 0.7806], ["O", 0.8861, 0.0267, 0.7835], ["O", 0.1871, 0.8504, 0.9637], ["O", 0.9059, 0.8128, 0.8187], ["La", 0.2691, 0.2682, 0.9251], ["O", 0.1837, 0.7011, 0.9209], ["Ta", 0.034, 0.3999, 0.8622], ["Ta", 0.5009, 0.8359, 0.6561], ["O", 0.983, 0.0059, 0.9659], ["O", 0.4788, 0.9851, 0.6285], ["Ta", 0.9966, 0.7218, 0.8422], ["O", 0.6003, 0.5836, 0.7186], ["O", 0.8473, 0.2765, 0.8515], ["O", 0.1602, 0.4731, 0.6738], ["O", 0.8114, 0.6207, 0.8683], ["La", 0.0621, 0.2604, 0.7872], ["Ta", 0.3162, 0.4842, 0.655], ["Ta", 0.5065, 0.3687, 0.7008], ["O", 0.1853, 0.3486, 0.6269], ["La", 0.9513, 0.7166, 0.9199], ["O", 0.847, 0.6794, 0.9632], ["Ta", 0.7703, 0.2923, 0.9324], ["Ta", 0.0635, 0.0754, 0.8589], ["O", 0.4921, 0.0001, 0.9653], ["O", 0.0542, 0.2974, 0.7362], ["O", 0.3293, 0.1805, 0.9634], ["O", 0.5124, 0.0818, 0.8519], ["O", 0.1592, 0.8507, 0.6289], ["O", 0.5234, 0.5987, 0.8571]]}, "structure_after_r2scan": {"lattice_angstrom": [[9.228, 5.328, 0.0], [-9.228, 5.328, 0.0], [0.0, 0.0, 46.196]], "sites_fractional": [["Si", 0.9965, 0.4973, 0.5933], ["Si", 0.1632, 0.8324, 0.5932], ["Si", 0.9952, 0.9954, 0.5933], ["Si", 0.1667, 0.3319, 0.592], ["Si", 0.3325, 0.6637, 0.5924], ["Si", 0.333, 0.163, 0.5933], ["Si", 0.4956, 0.4972, 0.5941], ["Si", 0.6637, 0.8337, 0.5927], ["Si", 0.4952, 0.9962, 0.5927], ["Si", 0.6684, 0.3325, 0.5936], ["Si", 0.8324, 0.664, 0.5924], ["Si", 0.8322, 0.1627, 0.5932], ["C", 0.1653, 0.6655, 0.5806], ["C", 0.3307, 0.9969, 0.5792], ["C", 0.1645, 0.1624, 0.5804], ["C", 0.3319, 0.4988, 0.5786], ["C", 0.4973, 0.8314, 0.5792], ["C", 0.4997, 0.3316, 0.5806], ["C", 0.6646, 0.6655, 0.5807], ["C", 0.8318, 0.9976, 0.5792], ["C", 0.6647, 0.1632, 0.5805], ["C", 0.8318, 0.4984, 0.5789], ["C", 0.9981, 0.832, 0.5793], ["C", 0.9979, 0.3308, 0.5799], ["Si", 0.1664, 0.6665, 0.539], ["Si", 0.3328, 0.9993, 0.5386], ["Si", 0.1661, 0.1654, 0.539], ["Si", 0.3333, 0.5, 0.5384], ["Si", 0.4994, 0.8329, 0.5385], ["Si", 0.5001, 0.3332, 0.5393], ["Si", 0.6661, 0.6663, 0.5391], ["Si", 0.8332, 0.9995, 0.5385], ["Si", 0.6663, 0.166, 0.5391], ["Si", 0.8328, 0.4996, 0.5385], ["Si", 0.9998, 0.8333, 0.5386], ["Si", 0.9993, 0.3328, 0.5389], ["C", 0.1667, 0.5, 0.5252], ["C", 0.3333, 0.8333, 0.5252], ["C", 0.1667, 1.0, 0.5252], ["C", 0.3333, 0.3333, 0.5252], ["C", 0.5, 0.6667, 0.5252], ["C", 0.5, 0.1667, 0.5252], ["C", 0.6667, 0.5, 0.5252], ["C", 0.8333, 0.8333, 0.5252], ["C", 0.6667, 1.0, 0.5252], ["C", 0.8333, 0.3333, 0.5252], ["C", 0.0, 0.6667, 0.5252], ["C", 0.0, 0.1667, 0.5252], ["Si", 0.1667, 0.5, 0.4842], ["Si", 0.3333, 0.8333, 0.4842], ["Si", 0.1667, 1.0, 0.4842], ["Si", 0.3333, 0.3333, 0.4842], ["Si", 0.5, 0.6667, 0.4842], ["Si", 0.5, 0.1667, 0.4842], ["Si", 0.6667, 0.5, 0.4842], ["Si", 0.8333, 0.8333, 0.4842], ["Si", 0.6667, 1.0, 0.4842], ["Si", 0.8333, 0.3333, 0.4842], ["Si", 0.0, 0.6667, 0.4842], ["Si", 0.0, 0.1667, 0.4842], ["C", 0.1667, 0.6667, 0.4706], ["C", 0.3333, 0.0, 0.4706], ["C", 0.1667, 0.1667, 0.4706], ["C", 0.3333, 0.5, 0.4706], ["C", 0.5, 0.8333, 0.4706], ["C", 0.5, 0.3333, 0.4706], ["C", 0.6667, 0.6667, 0.4706], ["C", 0.8333, 0.0, 0.4706], ["C", 0.6667, 0.1667, 0.4706], ["C", 0.8333, 0.5, 0.4706], ["C", 0.0, 0.8333, 0.4706], ["C", 0.0, 0.3333, 0.4706], ["Si", 0.1667, 0.6667, 0.4297], ["Si", 0.3333, 0.0, 0.4297], ["Si", 0.1667, 0.1667, 0.4297], ["Si", 0.3333, 0.5, 0.4297], ["Si", 0.5, 0.8333, 0.4297], ["Si", 0.5, 0.3333, 0.4297], ["Si", 0.6667, 0.6667, 0.4297], ["Si", 0.8333, 0.0, 0.4297], ["Si", 0.6667, 0.1667, 0.4297], ["Si", 0.8333, 0.5, 0.4297], ["Si", 0.0, 0.8333, 0.4297], ["Si", 0.0, 0.3333, 0.4297], ["C", 1.0, 0.5, 0.4162], ["C", 0.1667, 0.8333, 0.4162], ["C", 0.0, 0.0, 0.4162], ["C", 0.1667, 0.3333, 0.4162], ["C", 0.3333, 0.6667, 0.4162], ["C", 0.3333, 0.1667, 0.4162], ["C", 0.5, 0.5, 0.4162], ["C", 0.6667, 0.8333, 0.4162], ["C", 0.5, 1.0, 0.4162], ["C", 0.6667, 0.3333, 0.4162], ["C", 0.8333, 0.6667, 0.4162], ["C", 0.8333, 0.1667, 0.4162], ["Si", 1.0, 0.5, 0.3752], ["Si", 0.1667, 0.8333, 0.3752], ["Si", 0.0, 0.0, 0.3752], ["Si", 0.1667, 0.3333, 0.3752], ["Si", 0.3333, 0.6667, 0.3752], ["Si", 0.3333, 0.1667, 0.3752], ["Si", 0.5, 0.5, 0.3752], ["Si", 0.6667, 0.8333, 0.3752], ["Si", 0.5, 1.0, 0.3752], ["Si", 0.6667, 0.3333, 0.3752], ["Si", 0.8333, 0.6667, 0.3752], ["Si", 0.8333, 0.1667, 0.3752], ["C", 0.1667, 0.6667, 0.3615], ["C", 0.3333, 0.0, 0.3615], ["C", 0.1667, 0.1667, 0.3615], ["C", 0.3333, 0.5, 0.3615], ["C", 0.5, 0.8333, 0.3615], ["C", 0.5, 0.3333, 0.3615], ["C", 0.6667, 0.6667, 0.3615], ["C", 0.8333, 0.0, 0.3615], ["C", 0.6667, 0.1667, 0.3615], ["C", 0.8333, 0.5, 0.3615], ["C", 0.0, 0.8333, 0.3615], ["C", 0.0, 0.3333, 0.3615], ["H", 0.1667, 0.6667, 0.3384], ["H", 0.3333, 0.0, 0.3384], ["H", 0.1667, 0.1667, 0.3384], ["H", 0.3333, 0.5, 0.3384], ["H", 0.5, 0.8333, 0.3384], ["H", 0.5, 0.3333, 0.3384], ["H", 0.6667, 0.6667, 0.3384], ["H", 0.8333, 0.0, 0.3384], ["H", 0.6667, 0.1667, 0.3384], ["H", 0.8333, 0.5, 0.3384], ["H", 0.0, 0.8333, 0.3384], ["H", 0.0, 0.3333, 0.3384], ["Si", 0.0029, 0.5004, 0.9999], ["Si", 0.1698, 0.8362, 0.9999], ["Si", 0.0013, 0.0047, 0.0013], ["Si", 0.168, 0.336, 0.9998], ["Si", 0.3346, 0.6685, 0.0011], ["Si", 0.3331, 0.1688, 0.9988], ["Si", 0.5038, 0.5071, 0.0003], ["Si", 0.6693, 0.8345, 0.0011], ["Si", 0.4992, 0.0004, 0.0006], ["Si", 0.6672, 0.3316, 0.9997], ["Si", 0.8373, 0.6702, 0.998], ["Si", 0.832, 0.1657, 0.0007], ["C", 0.1675, 0.668, 0.0138], ["C", 0.3346, 0.0029, 0.0137], ["C", 0.1685, 0.1705, 0.0137], ["C", 0.3342, 0.5016, 0.0138], ["C", 0.5016, 0.8343, 0.0137], ["C", 0.502, 0.3367, 0.0122], ["C", 0.6714, 0.6696, 0.0138], ["C", 0.833, 0.001, 0.0144], ["C", 0.6662, 0.166, 0.014], ["C", 0.835, 0.5011, 0.0122], ["C", 0.0027, 0.8363, 0.0129], ["C", 0.9999, 0.3328, 0.0135], ["Si", 0.1666, 0.6668, 0.0545], ["Si", 0.3333, 0.0006, 0.0543], ["Si", 0.1672, 0.1676, 0.0544], ["Si", 0.3332, 0.4999, 0.0545], ["Si", 0.5002, 0.8333, 0.0546], ["Si", 0.5003, 0.3339, 0.0538], ["Si", 0.6679, 0.6671, 0.0544], ["Si", 0.8329, 1.0, 0.0549], ["Si", 0.6663, 0.1663, 0.0546], ["Si", 0.8335, 0.5003, 0.0538], ["Si", 0.0004, 0.8336, 0.054], ["Si", 0.9999, 0.333, 0.0544], ["C", 0.1667, 0.5, 0.068], ["C", 0.3333, 0.8333, 0.068], ["C", 0.1667, 1.0, 0.068], ["C", 0.3333, 0.3333, 0.068], ["C", 0.5, 0.6667, 0.068], ["C", 0.5, 0.1667, 0.068], ["C", 0.6667, 0.5, 0.068], ["C", 0.8333, 0.8333, 0.068], ["C", 0.6667, 1.0, 0.068], ["C", 0.8333, 0.3333, 0.068], ["C", 0.0, 0.6667, 0.068], ["C", 0.0, 0.1667, 0.068], ["Si", 0.1667, 0.5, 0.109], ["Si", 0.3333, 0.8333, 0.109], ["Si", 0.1667, 1.0, 0.109], ["Si", 0.3333, 0.3333, 0.109], ["Si", 0.5, 0.6667, 0.109], ["Si", 0.5, 0.1667, 0.109], ["Si", 0.6667, 0.5, 0.109], ["Si", 0.8333, 0.8333, 0.109], ["Si", 0.6667, 1.0, 0.109], ["Si", 0.8333, 0.3333, 0.109], ["Si", 0.0, 0.6667, 0.109], ["Si", 0.0, 0.1667, 0.109], ["C", 0.1667, 0.6667, 0.1227], ["C", 0.3333, 0.0, 0.1227], ["C", 0.1667, 0.1667, 0.1227], ["C", 0.3333, 0.5, 0.1227], ["C", 0.5, 0.8333, 0.1227], ["C", 0.5, 0.3333, 0.1227], ["C", 0.6667, 0.6667, 0.1227], ["C", 0.8333, 0.0, 0.1227], ["C", 0.6667, 0.1667, 0.1227], ["C", 0.8333, 0.5, 0.1227], ["C", 0.0, 0.8333, 0.1227], ["C", 0.0, 0.3333, 0.1227], ["Si", 0.1667, 0.6667, 0.1635], ["Si", 0.3333, 0.0, 0.1635], ["Si", 0.1667, 0.1667, 0.1635], ["Si", 0.3333, 0.5, 0.1635], ["Si", 0.5, 0.8333, 0.1635], ["Si", 0.5, 0.3333, 0.1635], ["Si", 0.6667, 0.6667, 0.1635], ["Si", 0.8333, 0.0, 0.1635], ["Si", 0.6667, 0.1667, 0.1635], ["Si", 0.8333, 0.5, 0.1635], ["Si", 0.0, 0.8333, 0.1635], ["Si", 0.0, 0.3333, 0.1635], ["C", 1.0, 0.5, 0.177], ["C", 0.1667, 0.8333, 0.177], ["C", 0.0, 0.0, 0.177], ["C", 0.1667, 0.3333, 0.177], ["C", 0.3333, 0.6667, 0.177], ["C", 0.3333, 0.1667, 0.177], ["C", 0.5, 0.5, 0.177], ["C", 0.6667, 0.8333, 0.177], ["C", 0.5, 1.0, 0.177], ["C", 0.6667, 0.3333, 0.177], ["C", 0.8333, 0.6667, 0.177], ["C", 0.8333, 0.1667, 0.177], ["Si", 1.0, 0.5, 0.218], ["Si", 0.1667, 0.8333, 0.218], ["Si", 0.0, 0.0, 0.218], ["Si", 0.1667, 0.3333, 0.218], ["Si", 0.3333, 0.6667, 0.218], ["Si", 0.3333, 0.1667, 0.218], ["Si", 0.5, 0.5, 0.218], ["Si", 0.6667, 0.8333, 0.218], ["Si", 0.5, 1.0, 0.218], ["Si", 0.6667, 0.3333, 0.218], ["Si", 0.8333, 0.6667, 0.218], ["Si", 0.8333, 0.1667, 0.218], ["C", 0.1667, 0.6667, 0.2317], ["C", 0.3333, 0.0, 0.2317], ["C", 0.1667, 0.1667, 0.2317], ["C", 0.3333, 0.5, 0.2317], ["C", 0.5, 0.8333, 0.2317], ["C", 0.5, 0.3333, 0.2317], ["C", 0.6667, 0.6667, 0.2317], ["C", 0.8333, 0.0, 0.2317], ["C", 0.6667, 0.1667, 0.2317], ["C", 0.8333, 0.5, 0.2317], ["C", 0.0, 0.8333, 0.2317], ["C", 0.0, 0.3333, 0.2317], ["H", 0.1667, 0.6667, 0.2548], ["H", 0.3333, 0.0, 0.2548], ["H", 0.1667, 0.1667, 0.2548], ["H", 0.3333, 0.5, 0.2548], ["H", 0.5, 0.8333, 0.2548], ["H", 0.5, 0.3333, 0.2548], ["H", 0.6667, 0.6667, 0.2548], ["H", 0.8333, 0.0, 0.2548], ["H", 0.6667, 0.1667, 0.2548], ["H", 0.8333, 0.5, 0.2548], ["H", 0.0, 0.8333, 0.2548], ["H", 0.0, 0.3333, 0.2548], ["O", 0.1716, 0.3519, 0.9638], ["O", 0.3913, 0.0271, 0.7896], ["O", 0.689, 0.3362, 0.6286], ["O", 0.6792, 0.4393, 0.6801], ["Ta", 0.3416, 0.8597, 0.9377], ["O", 0.4769, 0.4956, 0.6287], ["O", 0.9311, 0.4286, 0.732], ["O", 0.702, 0.396, 0.7679], ["Ta", 0.8503, 0.9895, 0.9364], ["Ta", 0.3257, 0.6419, 0.7519], ["Ta", 0.593, 0.4749, 0.8775], ["O", 0.8237, 0.1249, 0.9137], ["O", 0.3933, 0.5116, 0.7702], ["La", 0.3566, 0.5422, 0.8189], ["Ta", 0.8362, 0.445, 0.6578], ["O", 0.9957, 0.9926, 0.913], ["O", 0.1579, 0.7701, 0.8226], ["O", 0.366, 0.8678, 0.6756], ["O", 0.7144, 0.8351, 0.9133], ["O", 0.123, 0.3749, 0.831], ["O", 0.9626, 0.6407, 0.6759], ["O", 0.6755, 0.838, 0.9648], ["O", 0.0655, 0.8407, 0.7726], ["O", 0.1147, 0.4977, 0.7769], ["Ta", 0.9799, 0.8004, 0.6576], ["O", 0.8329, 0.9421, 0.857], ["O", 0.4602, 0.3068, 0.9024], ["O", 0.4745, 0.812, 0.9185], ["O", 0.9849, 0.4945, 0.6282], ["O", 0.5585, 0.3022, 0.8548], ["O", 0.6701, 0.3096, 0.9645], ["O", 0.255, 0.7734, 0.7472], ["Ta", 0.4313, 0.1286, 0.8801], ["O", 0.8094, 0.8208, 0.7357], ["O", 0.4735, 0.352, 0.8016], ["O", 0.8345, 0.8331, 0.6757], ["O", 0.9738, 0.9773, 0.6297], ["O", 0.5108, 0.5391, 0.9656], ["O", 0.02, 0.4959, 0.9644], ["Ta", 0.5506, 0.4449, 0.7678], ["O", 0.4481, 0.161, 0.6835], ["O", 0.9735, 0.1579, 0.6817], ["Ta", 0.8514, 0.0243, 0.6574], ["Ta", 0.0279, 0.3528, 0.7096], ["O", 0.0921, 0.0727, 0.823], ["O", 0.3502, 0.5267, 0.9203], ["O", 0.248, 0.0951, 0.8724], ["O", 0.1498, 0.9561, 0.6761], ["O", 0.8626, 0.3229, 0.6803], ["O", 0.3469, 0.665, 0.6288], ["O", 0.0704, 0.1988, 0.8749], ["O", 0.8382, 0.2485, 0.7882], ["O", 0.5944, 0.1434, 0.9069], ["O", 0.5144, 0.7588, 0.733], ["Ta", 0.1695, 0.5067, 0.9374], ["O", 0.6854, 0.6391, 0.7783], ["O", 0.8349, 0.4178, 0.9159], ["O", 0.2152, 0.506, 0.7244], ["Ta", 0.2456, 0.8429, 0.7856], ["O", 0.8484, 0.6679, 0.6278], ["La", 0.6007, 0.2122, 0.8123], ["Ta", 0.6621, 0.7557, 0.711], ["O", 0.8225, 0.1547, 0.9647], ["O", 0.0258, 0.8189, 0.8705], ["O", 0.4708, 0.6599, 0.6754], ["O", 0.3243, 0.9822, 0.9122], ["O", 0.6318, 0.5804, 0.9137], ["O", 0.8976, 0.5241, 0.8088], ["Ta", 0.5398, 0.6698, 0.9344], ["O", 0.6673, 0.9363, 0.6809], ["O", 0.0284, 0.5339, 0.8626], ["O", 0.3479, 0.3588, 0.6807], ["O", 0.6571, 0.8536, 0.6283], ["O", 0.8361, 0.1459, 0.6288], ["Ta", 0.9137, 0.433, 0.7743], ["O", 0.3368, 0.6733, 0.9649], ["O", 0.3591, 0.734, 0.7925], ["O", 0.3349, 0.144, 0.6285], ["La", 0.6588, 0.9751, 0.8762], ["O", 0.4512, 0.2975, 0.7372], ["Ta", 0.3288, 0.014, 0.6581], ["O", 0.0684, 0.3862, 0.9073], ["Ta", 0.8745, 0.8075, 0.7816], ["O", 0.8589, 0.9678, 0.7857], ["O", 0.1848, 0.8353, 0.9645], ["O", 0.8902, 0.7619, 0.8198], ["La", 0.2307, 0.2137, 0.9253], ["O", 0.1772, 0.6767, 0.9207], ["Ta", 0.0086, 0.3382, 0.8648], ["Ta", 0.495, 0.8264, 0.6562], ["O", 0.9928, 0.0213, 0.9664], ["O", 0.475, 0.978, 0.6288], ["Ta", 0.9758, 0.6615, 0.8423], ["O", 0.5911, 0.5577, 0.7169], ["O", 0.8208, 0.2201, 0.8539], ["O", 0.1542, 0.4566, 0.6744], ["O", 0.7908, 0.5665, 0.8684], ["La", 0.0397, 0.2003, 0.7875], ["Ta", 0.3116, 0.4749, 0.6546], ["Ta", 0.5002, 0.3517, 0.6987], ["O", 0.1804, 0.3399, 0.6269], ["La", 0.9348, 0.6758, 0.9188], ["O", 0.846, 0.6787, 0.963], ["Ta", 0.7419, 0.2452, 0.9336], ["Ta", 0.0304, 0.009, 0.8598], ["O", 0.4894, 0.9892, 0.965], ["O", 0.0253, 0.2277, 0.7367], ["O", 0.3241, 0.1698, 0.9642], ["O", 0.4868, 0.0312, 0.8527], ["O", 0.1558, 0.8439, 0.6291], ["O", 0.5034, 0.5551, 0.8571]]}, "definitions": "The barrier for holes is the channel's valence edge less the insulator's, and that for electrons is the insulator's conduction edge less the channel's. By our own rule, the glass's valence edge passes over one filled level for every 20 anions, which in oxides usually puts it 0.2 to 0.7 eV under the highest, and with nitrogen can put it further. Its conduction edge passes over up to as many empty levels that are spread over fewer than ten atoms.", "run_times": ["r²SCAN and HSE06 on the channel's crystal (8 atoms): 8 s on 16 vCPUs (Intel Xeon).", "melt, quench and vibrations of the glass with PET-MAD, 6 runs (99 atoms): 1,501 to 2,446 s each on 4 vCPUs (AMD EPYC).", "r²SCAN relaxation of the glass in the DFT code, 6 runs (99 atoms): 170 to 598 s each on 16 vCPUs (AMD EPYC, Intel Xeon).", "levels of the glass in the DFT code, once with HSE06 and twice with dielectric-dependent PBE0, 6 runs (99 atoms): 294 to 474 s each on 16 vCPUs (AMD EPYC, Intel Xeon).", "melt and quench of the insulator on the channel with PET-MAD, 10 runs (279 atoms): 674 to 2,924 s each on 16 vCPUs (AMD EPYC, Intel Xeon).", "r²SCAN relaxation of the stack in the DFT code, 10 runs (375 atoms): 217 to 398 s each on 16 vCPUs (AMD EPYC, Intel Xeon)."]}